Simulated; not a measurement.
{"material": "amorphous Al₅₄Si₄₆ oxide", "family": "silicate glasses and oxynitrides", "design": {"base": "Al", "second": "Si", "second_percent": 46, "third": null, "third_percent": 0, "fourth": null, "fourth_percent": 0, "nitrogen": 0}, "nominal_atomic_percent": {"Al": 19.78, "O": 63.37, "Si": 16.85}, "method": "One cell of this glass, which learned potentials quenched from the melt and DFT then relaxed. One cell's values scatter about the glass's. Springs kept the hot anions from pairing. So fast a quench leaves more disorder than a real glass has, and the composition may really crystallise or unmix. VASP then calculated the cells in r²SCAN+rVV10 at one k-point, without spin. A learned potential proposes how the ions follow a strain or a field, and directions in which it slides are pinned. That can leave one cell's modulus a fifth too high. The moduli are Voigt's averages, an upper bound. Neighbours are counted within 1.32 times the cation's usual distance to its three nearest anions, and their means are over the cations. The mean bond length averages each kind of bond's median. The formation energy is from the elements' crystals and molecules, with no correction. The electrons' responses are plain r²SCAN's. The spectrum is of independent electrons on a finer mesh, with the empty bands raised by HSE06's shift. Tauc's line is fitted where α is 30,000 to 200,000 per cm, and no gap is given where it ends well below the cells' lowest transitions. The index is at 633 nm, from ε∞ in a finite field, with that spectrum's dispersion.", "check_against_measurements": {"summary": "Against measurements on dense films and bulk glasses of oxides and oxynitrides, this method's mean error, and its root-mean-square error in a change, were: density 1% low and 5% (45 cases); Young's modulus 18% low and 21% (29 cases); index 1% high and 3% (34 cases); dielectric constant κ 3% low and 37% (76 cases); Tauc gap 13% low and 23% (31 cases, and 1 with no value). Over amorphous materials of all sorts, they were 1% high and 2% for 50 bond lengths, and 1% high and 13% for 53 coordination numbers. No formation energy or thermal conductivity was compared.", "properties": {"density": {"bar": "met", "least_change_taken_as_resolved": "12%"}, "Young's modulus": {"bar": "missed, with an error in a change of 21% (23% among films), against a bar of 11% and 64% for predicting no change", "least_change_taken_as_resolved": "26%"}, "refractive index": {"bar": "missed, with an error in a change of 4.1% among films, against a bar of 3.5% and 19% for predicting no change", "least_change_taken_as_resolved": "7%"}, "dielectric constant κ": {"bar": "missed, with an error in a change of 37% (45% among films), against a bar of 15% and 90% for predicting no change", "least_change_taken_as_resolved": "45%"}, "Tauc gap": {"bar": "missed, with an error in a change of 23%, against a bar of 9% and 39% for predicting no change", "least_change_taken_as_resolved": "26%"}, "mean bond length": {"bar": "missed, with an error in a change of 2.7% among films, against a bar of 2% and 22% for predicting no change", "least_change_taken_as_resolved": "4%"}, "mean coordination number": {"bar": "missed, with an error in a change of 13% (15% among films), against a bar of 10% and 69% for predicting no change", "least_change_taken_as_resolved": "17%"}}}, "atoms_in_the_cell": {"Al": 20, "O": 64, "Si": 17}, "density_g_per_cm3": 2.563, "mean_coordination": 4.162, "mean_bond_length_angstrom": 1.713, "formation_energy_ev_per_atom": -3.052, "failures": ["It gave no elastic constants. They came out unstable, which this method's noise can cause."], "structure_from_the_learned_potential": {"cubic_cell_side_angstrom": 10.977, "positions_angstrom": {"Al": [[7.246, 4.328, 2.967], [8.547, 7.594, 3.183], [9.523, 0.894, 6.2], [0.357, 9.462, 6.388], [3.219, 0.876, 2.709], [8.119, 1.689, 8.598], [8.692, 0.69, 0.503], [0.635, 6.04, 6.394], [3.605, 8.717, 3.812], [2.43, 6.042, 3.382], [6.353, 0.636, 6.442], [10.113, 3.174, 7.386], [1.414, 2.389, 9.865], [1.137, 10.325, 2.496], [1.37, 4.993, 8.867], [10.029, 3.605, 4.637], [7.125, 2.085, 4.372], [8.813, 9.09, 7.038], [7.162, 3.459, 10.834], [8.883, 5.736, 1.412]], "O": [[4.554, 0.998, 1.672], [3.676, 9.819, 8.053], [2.959, 3.227, 9.519], [8.261, 2.049, 10.317], [10.19, 7.213, 3.622], [7.816, 4.325, 1.231], [8.296, 3.472, 4.223], [5.478, 2.978, 10.79], [8.242, 3.345, 7.749], [6.12, 7.796, 7.927], [7.931, 1.155, 5.616], [1.616, 10.568, 6.587], [1.829, 7.701, 3.325], [7.096, 0.529, 1.095], [0.897, 3.111, 0.629], [8.739, 7.565, 1.351], [5.758, 4.891, 3.661], [1.255, 8.863, 9.513], [8.139, 5.898, 3.046], [9.698, 1.359, 7.904], [5.238, 9.127, 3.414], [10.494, 5.315, 1.1], [3.162, 3.081, 6.239], [9.936, 7.65, 10.128], [9.946, 1.381, 1.513], [2.816, 10.163, 3.026], [5.696, 2.182, 5.509], [6.52, 2.599, 2.726], [6.865, 5.425, 7.054], [6.475, 0.402, 3.591], [0.392, 6.483, 8.245], [3.178, 10.191, 10.603], [6.414, 9.992, 5.754], [1.909, 5.313, 4.941], [5.428, 3.521, 8.268], [7.313, 4.736, 9.651], [4.38, 5.348, 5.822], [7.889, 9.692, 8.326], [1.14, 0.688, 9.98], [6.139, 7.108, 5.253], [7.856, 9.046, 3.71], [3.469, 1.951, 3.999], [1.595, 5.437, 10.483], [2.143, 5.252, 7.307], [0.872, 9.783, 0.911], [1.429, 1.151, 2.323], [4.085, 0.538, 6.215], [5.609, 9.807, 9.711], [10.925, 3.276, 3.16], [0.624, 7.769, 5.694], [7.371, 8.063, 10.271], [9.096, 10.022, 0.082], [10.444, 8.806, 7.792], [4.308, 1.151, 9.221], [3.372, 8.964, 5.528], [0.41, 3.467, 8.701], [9.762, 10.171, 5.972], [8.353, 7.544, 6.472], [0.264, 9.677, 3.865], [6.672, 1.016, 8.052], [4.006, 6.804, 3.688], [10.449, 4.71, 6.129], [10.434, 2.309, 5.764], [2.043, 5.075, 2.058]], "Si": [[4.566, 2.736, 9.478], [8.78, 8.47, 10.951], [1.011, 4.845, 0.866], [6.862, 7.001, 6.713], [6.701, 8.858, 9.028], [0.22, 2.245, 1.965], [6.903, 4.292, 8.175], [1.56, 10.16, 10.49], [0.056, 7.918, 9.013], [4.068, 1.984, 5.448], [3.183, 10.159, 6.566], [0.431, 8.091, 4.042], [6.489, 9.767, 4.144], [4.219, 10.535, 9.408], [5.166, 6.029, 4.564], [6.071, 1.129, 2.109], [2.978, 4.659, 6.053]]}}, "structure_relaxed_by_dft": {"cubic_cell_side_angstrom": 10.975, "positions_angstrom": {"Al": [[7.244, 4.325, 2.971], [8.553, 7.59, 3.177], [9.524, 0.897, 6.198], [0.358, 9.467, 6.356], [3.219, 0.876, 2.71], [8.119, 1.689, 8.594], [8.7, 0.692, 0.494], [0.635, 6.043, 6.396], [3.606, 8.711, 3.804], [2.442, 6.038, 3.372], [6.346, 0.631, 6.446], [10.115, 3.179, 7.377], [1.398, 2.39, 9.857], [1.136, 10.329, 2.511], [1.37, 4.997, 8.863], [10.034, 3.613, 4.636], [7.128, 2.09, 4.383], [8.825, 9.091, 7.047], [7.163, 3.453, 10.832], [8.877, 5.726, 1.412]], "O": [[4.559, 0.99, 1.677], [3.659, 9.812, 8.059], [2.949, 3.225, 9.519], [8.267, 2.055, 10.313], [10.197, 7.211, 3.61], [7.809, 4.317, 1.236], [8.302, 3.468, 4.218], [5.481, 2.965, 10.778], [8.243, 3.348, 7.749], [6.115, 7.801, 7.925], [7.928, 1.154, 5.626], [1.62, 10.573, 6.568], [1.84, 7.701, 3.316], [7.11, 0.549, 1.099], [0.894, 3.11, 0.62], [8.744, 7.558, 1.349], [5.761, 4.888, 3.669], [1.253, 8.858, 9.527], [8.134, 5.897, 3.046], [9.697, 1.362, 7.9], [5.236, 9.133, 3.406], [10.485, 5.306, 1.098], [3.161, 3.075, 6.25], [9.916, 7.647, 10.1], [9.948, 1.38, 1.508], [2.814, 10.163, 3.033], [5.699, 2.186, 5.514], [6.511, 2.602, 2.74], [6.864, 5.429, 7.054], [6.486, 0.404, 3.595], [0.4, 6.487, 8.238], [3.171, 10.193, 10.615], [6.409, 9.987, 5.756], [1.908, 5.312, 4.932], [5.42, 3.52, 8.258], [7.305, 4.734, 9.652], [4.375, 5.347, 5.824], [7.897, 9.688, 8.335], [1.125, 0.687, 9.979], [6.134, 7.115, 5.256], [7.859, 9.04, 3.708], [3.471, 1.94, 4.008], [1.588, 5.446, 10.477], [2.138, 5.242, 7.303], [0.865, 9.781, 0.93], [1.431, 1.154, 2.327], [4.103, 0.532, 6.224], [5.601, 9.808, 9.712], [10.926, 3.278, 3.157], [0.629, 7.763, 5.688], [7.358, 8.059, 10.278], [9.092, 10.018, 0.077], [10.459, 8.81, 7.776], [4.29, 1.149, 9.206], [3.377, 8.961, 5.523], [0.404, 3.47, 8.695], [9.752, 10.174, 5.971], [8.357, 7.55, 6.475], [0.279, 9.675, 3.893], [6.668, 1.017, 8.058], [4.011, 6.807, 3.689], [10.443, 4.713, 6.126], [10.433, 2.309, 5.753], [2.039, 5.065, 2.058]], "Si": [[4.556, 2.734, 9.47], [8.776, 8.463, 10.946], [1.01, 4.846, 0.86], [6.863, 7.005, 6.713], [6.696, 8.86, 9.033], [0.226, 2.249, 1.959], [6.9, 4.291, 8.171], [1.548, 10.16, 10.501], [0.059, 7.92, 9.004], [4.072, 1.982, 5.458], [3.188, 10.156, 6.563], [0.443, 8.08, 4.038], [6.491, 9.765, 4.145], [4.206, 10.532, 9.413], [5.166, 6.03, 4.568], [6.075, 1.131, 2.117], [2.973, 4.655, 6.05]]}}, "run_times": ["melt and quench on the learned potential PET-MAD-S 1.6 (with VASP's single points, to correct its pressure), 6 runs (101 atoms): 6,151 to 7,546 s each on 4 vCPUs (AMD EPYC).", "r²SCAN+rVV10 relaxation in VASP, 6 runs (101 atoms): 190 to 392 s each on 16 vCPUs (AMD EPYC, Intel Xeon).", "r²SCAN response to a field in VASP, 4 runs (101 atoms): 513 to 1,297 s each on 16 vCPUs (AMD EPYC, Intel Xeon).", "r²SCAN+rVV10 force constants in VASP, 4 runs (101 atoms): 355 to 658 s each on 16 vCPUs (AMD EPYC).", "r²SCAN+rVV10 elastic constants in VASP, 5 runs (101 atoms): 469 to 1,072 s each on 16 vCPUs (AMD EPYC, Intel Xeon).", "HSE06 levels in VASP, 4 runs (101 atoms): 97 to 176 s each on 16 vCPUs (AMD EPYC, Intel Xeon).", "r²SCAN optical spectrum in VASP, 4 runs (101 atoms): 340 to 566 s each on 16 vCPUs (AMD EPYC).", "r²SCAN+rVV10 elastic constants in VASP, with no result: 901 s on 16 vCPUs (AMD EPYC)."]}